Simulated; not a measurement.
{"series": "Core levels after adsorption of C6H6 on metals with adsorbed O", "what_changes": "the metal, with its usual cover of O", "about": "These values are gathered from the members' own records, and the series may have further members that aren't given here. A pair of members is compared in the methods that have both. The methods disagree on it if two put it in opposite orders, each by more than any stated margin, and it's otherwise too close to tell if one is within that margin. Signs are counted likewise. A percentage is null where the mean size is within the margin. Agreement between methods doesn't show that they're right.", "quantities": [{"quantity": "C 1s binding energy from the Fermi level, in eV", "methods_and_checks": ["Plane-wave PAW DFT in VASP 6.6.1, as the difference of total energies with and without a core hole, corrected on a surface for the hole's periodic images. Each functional takes the same structure, which r²SCAN+rVV10 in our DFT code relaxed, mostly from a learned potential's proposal. Each element's binding energies are tied to one measured line, so the functionals' agreement on their size shows little, and it's their changes between members that test them. The runs have a frozen core, and on our test molecules r²SCAN's 2p shifts of Al, Si, P and S were on average 6 to 7% larger than all-electron PySCF's, by up to 0.6 eV, and some metals' were off by as large a share or more. A small shift whose initial- and final-state parts nearly cancel can be off by a larger one. A member with unlike atoms of an element gives the sort that its note names. Unless the quantity names an element, that atom can be of another element from one member to the next, as the one that binds comes first. Outside metals each face has its own zero, its vacuum level, so a change of binding energy between faces includes that of their potentials, and spectra wouldn't show it as it stands. Members can differ in their site and coverage, and their own records have the known errors."], "members": [{"member": "Ru(0001), with a quarter layer of O in hcp hollows (2×2)", "note": "1s of C in C6H6, bonded to H and 2 C, and to Ru of the surface; its sort is unchecked against measurements", "r²SCAN": 284.15, "RPBE": 284.16, "PBEsol": 284.24}, {"member": "Ir(111), with a quarter layer of O in fcc hollows (2×2)", "note": "1s of C in C6H6, bonded to H and 2 C, and to Ir of the surface; the mean of 3 at 283.85 and 2 at 284.28 in r²SCAN; its sort is unchecked against measurements", "r²SCAN": 284.02, "RPBE": 284.07, "PBEsol": 284.16}], "agreement": {"margin": 0.1, "all methods": {"on_each_member's_sign": {"agree": 2, "disagree": 0}, "on_each_pair's_order": {"agree": 0, "disagree": 0, "too_close_to_tell": 1}}, "RPBE against r²SCAN": {"on_each_member's_sign": {"agree": 2, "disagree": 0}, "on_each_pair's_order": {"agree": 0, "disagree": 0, "too_close_to_tell": 1}, "mean_difference": 0.03, "mean_absolute_difference_as_percent_of_the_mean_size": 0.0, "mean_absolute_difference_in_changes_between_members_as_percent_of_their_mean_size": 30.8}, "PBEsol against r²SCAN": {"on_each_member's_sign": {"agree": 2, "disagree": 0}, "on_each_pair's_order": {"agree": 0, "disagree": 0, "too_close_to_tell": 1}, "mean_difference": 0.115, "mean_absolute_difference_as_percent_of_the_mean_size": 0.0, "mean_absolute_difference_in_changes_between_members_as_percent_of_their_mean_size": 38.5}}}, {"quantity": "shift from free C6H6's C bonded to H and 2 C, in eV", "methods_and_checks": ["Plane-wave PAW DFT in VASP 6.6.1, as the difference of total energies with and without a core hole, corrected on a surface for the hole's periodic images. Each functional takes the same structure, which r²SCAN+rVV10 in our DFT code relaxed, mostly from a learned potential's proposal. Each element's binding energies are tied to one measured line, so the functionals' agreement on their size shows little, and it's their changes between members that test them. The runs have a frozen core, and on our test molecules r²SCAN's 2p shifts of Al, Si, P and S were on average 6 to 7% larger than all-electron PySCF's, by up to 0.6 eV, and some metals' were off by as large a share or more. A small shift whose initial- and final-state parts nearly cancel can be off by a larger one. A member with unlike atoms of an element gives the sort that its note names. Unless the quantity names an element, that atom can be of another element from one member to the next, as the one that binds comes first. Outside metals each face has its own zero, its vacuum level, so a change of binding energy between faces includes that of their potentials, and spectra wouldn't show it as it stands. Members can differ in their site and coverage, and their own records have the known errors."], "members": [{"member": "Ru(0001), with a quarter layer of O in hcp hollows (2×2)", "note": "1s of C in C6H6, bonded to H and 2 C, and to Ru of the surface; counted from free C6H6's C bonded to H and 2 C; its sort is unchecked against measurements", "r²SCAN": -0.96, "RPBE": -1.05, "PBEsol": -0.86}, {"member": "Ir(111), with a quarter layer of O in fcc hollows (2×2)", "note": "1s of C in C6H6, bonded to H and 2 C, and to Ir of the surface; the mean of 3 at -0.76 and 2 at -0.33 in r²SCAN; counted from free C6H6's C bonded to H and 2 C; its sort is unchecked against measurements", "r²SCAN": -0.59, "RPBE": -0.7, "PBEsol": -0.51}], "agreement": {"margin": 0.1, "all methods": {"on_each_member's_sign": {"agree": 2, "disagree": 0}, "on_each_pair's_order": {"agree": 1, "disagree": 0}}, "RPBE against r²SCAN": {"on_each_member's_sign": {"agree": 2, "disagree": 0}, "on_each_pair's_order": {"agree": 1, "disagree": 0}, "mean_difference": -0.1, "mean_absolute_difference_as_percent_of_the_mean_size": 12.9, "mean_absolute_difference_in_changes_between_members_as_percent_of_their_mean_size": 5.4}, "PBEsol against r²SCAN": {"on_each_member's_sign": {"agree": 2, "disagree": 0}, "on_each_pair's_order": {"agree": 1, "disagree": 0}, "mean_difference": 0.09, "mean_absolute_difference_as_percent_of_the_mean_size": 11.6, "mean_absolute_difference_in_changes_between_members_as_percent_of_their_mean_size": 5.4}}}, {"quantity": "shift from the substrate's own line, of a surface atom that the species has changed, in eV", "methods_and_checks": ["Plane-wave PAW DFT in VASP 6.6.1, as the difference of total energies with and without a core hole, corrected on a surface for the hole's periodic images. Each functional takes the same structure, which r²SCAN+rVV10 in our DFT code relaxed, mostly from a learned potential's proposal. Each element's binding energies are tied to one measured line, so the functionals' agreement on their size shows little, and it's their changes between members that test them. The runs have a frozen core, and on our test molecules r²SCAN's 2p shifts of Al, Si, P and S were on average 6 to 7% larger than all-electron PySCF's, by up to 0.6 eV, and some metals' were off by as large a share or more. A small shift whose initial- and final-state parts nearly cancel can be off by a larger one. A member with unlike atoms of an element gives the sort that its note names. Unless the quantity names an element, that atom can be of another element from one member to the next, as the one that binds comes first. Outside metals each face has its own zero, its vacuum level, so a change of binding energy between faces includes that of their potentials, and spectra wouldn't show it as it stands. Members can differ in their site and coverage, and their own records have the known errors."], "members": [{"member": "Ru(0001), with a quarter layer of O in hcp hollows (2×2)", "note": "3d5/2 of surface Ru bonded to O and 9 Ru, and to 2 C of the species; its sort is unchecked against measurements", "r²SCAN": 0.07, "RPBE": 0.08, "PBEsol": 0.09}, {"member": "Ir(111), with a quarter layer of O in fcc hollows (2×2)", "note": "4f7/2 of surface Ir bonded to 9 Ir, and to C of the species; its sort is unchecked against measurements", "r²SCAN": -0.44, "RPBE": -0.43, "PBEsol": -0.42}], "agreement": {"margin": 0.1, "all methods": {"on_each_member's_sign": {"agree": 1, "disagree": 0, "too_close_to_tell": 1}, "on_each_pair's_order": {"agree": 1, "disagree": 0}}, "RPBE against r²SCAN": {"on_each_member's_sign": {"agree": 1, "disagree": 0, "too_close_to_tell": 1}, "on_each_pair's_order": {"agree": 1, "disagree": 0}, "mean_difference": 0.01, "mean_absolute_difference_as_percent_of_the_mean_size": 3.9, "mean_absolute_difference_in_changes_between_members_as_percent_of_their_mean_size": 0.0}, "PBEsol against r²SCAN": {"on_each_member's_sign": {"agree": 1, "disagree": 0, "too_close_to_tell": 1}, "on_each_pair's_order": {"agree": 1, "disagree": 0}, "mean_difference": 0.02, "mean_absolute_difference_as_percent_of_the_mean_size": 7.8, "mean_absolute_difference_in_changes_between_members_as_percent_of_their_mean_size": 0.0}}}]}